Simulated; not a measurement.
{"formula": "Cs2HfF6", "space_group": "P-3m1", "property": "relaxed structure and ground state", "method": {"name": "BEEF-vdW", "program": "VASP 6.6.1", "in_general": "The crystal is relaxed with density functional theory in VASP, a plane-wave PAW code, using BEEF-vdW, a nonlocal van der Waals functional that was trained on molecules, solids and surfaces, with spin. DFT starts from a learned potential's guess (PET-MAD or PET-OMat) where that lies near the starting structure, and from the starting structure too where the guess goes far. A few collinear magnetic orders are tried wherever a moment survives, and the relaxation keeps the starting symmetry unless such an order lowers it. All this is at 0 K, for perfectly ordered crystals, without zero-point energy, spin–orbit coupling or a Hubbard U. VASP gives the energies, forces and stresses, and our own optimiser moves the atoms and the cell, with the stress corrected for the finite cutoff."}, "structure": {"cell": {"a": 6.593, "c": 5.231}, "sites": [["Cs", "2d", "1/3", "2/3", 0.3085], ["Hf", "1a", 0, 0, 0], ["F", "6i", 0.148, 0.852, 0.7852]], "relaxed_in": "BEEF-vdW", "starting_structure": "a measured one from the Crystallography Open Database", "before_relaxation": {"space_group": "P-3m1", "cell": {"a": 6.39, "c": 5}, "sites": [["Cs", "2d", "1/3", "2/3", 0.308], ["Hf", "1a", 0, 0, 0], ["F", "6i", 0.16, 0.84, 0.802]]}}, "values": {"volume_Å3_per_atom": 21.88, "density_g_per_cm3": 4.71, "formation_energy_eV_per_atom": -3.606, "band_gap_eV": 7.21, "least_direct_gap_eV": 7.21, "magnetic_order": "none"}, "measured": ["Measured at an unlisted temperature: a = 6.390 Å and c = 5.000 Å (Bode and Teufer, Zeitschrift für anorganische und allgemeine Chemie 283, 18, 1956; COD 1534289). The relaxed volume is 11.4% larger. In the measured cell, the relaxed fractional coordinates put every atom within 0.16 Å of its measured place."], "notes_on_the_results": {"notes": ["Relaxed Cs₂HfF₆: space group P-3m1, 9 atoms in the primitive cell, 21.88 Å³ per atom, 4.71 g/cm³", "Neighbours: Cs has 12 F (3 at 3.27, 6 at 3.34 and 3 at 3.46 Å) [CsF₁₂ anticuboctahedron]. Hf has 6 F at 2.03 Å [HfF₆ octahedron]. F has 1 Hf at 2.03 Å and 4 Cs (1 at 3.27, 2 at 3.34 and 1 at 3.46 Å).", "DFT ends in this structure both from the starting structure and from a learned potential's guess.", "Formation energy: −3.606 eV per atom, from bcc Cs (space group Im-3m), hcp Hf (space group P6_3/mmc) and F₂ molecules.", "Magnetism: no moments survive from a start with parallel spins.", "Band gap (BEEF-vdW): 7.21 eV, direct, at Γ. The valence bands are as high at a point near k = (0, 0, 0.23), to within 0.01 eV. Here k is in the reciprocal axes of the conventional cell."]}, "run_times": {"this_calculation": ["VASP, BEEF-vdW single point, 3 runs (9 atoms): from 45 s (36 k-points, spin-polarised, light settings) to 66 s (150 k-points) on 16 vCPUs, summing to 2.6 min.", "The learned potential PET-OMat, finite-difference Hessian to precondition DFT's relaxation, 2 runs (9 atoms): 8 to 10 s each on 4 vCPUs (Intel Xeon).", "VASP, BEEF-vdW relaxation, 2 runs (9 atoms, 36 k-points): 2.0 min (4 steps) and 3.0 min (5 steps) on 16 vCPUs.", "VASP, BEEF-vdW single point with band energies (9 atoms, 60 k-points, bands at 73 k-points): 1.7 min on 16 vCPUs (AMD EPYC).", "Together these used 2.5 vCPU-hours."]}}